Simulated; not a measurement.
{"formula": "BaSr3Co4O12", "space_group": "P1", "property": "electric field gradients and quadrupole couplings", "method": {"name": "r²SCAN+U (U = 2.3 eV on Co)", "program": "dft", "known_error": "In our tests on 74 crystals, none a known magnet or with a U, 83 quadrupole couplings lay typically 10% from the measured ones, but small ones can be far off, and in four salts with nearly degenerate d orbitals Fe's Mössbauer splittings were mostly 1.6 to 3 times too large."}, "notes": ["The gradients are for atoms at rest. Vzz is the tensor's principal value of largest size. A coupling is the size of eQVzz/h, for the isotope's tabulated quadrupole moment Q (Stone, IAEA, INDC(NDS)-0833, 2021). A site's number counts its element's sites in the structure's order.", "The gradients are those of the magnetic state, whose order, uneven filling of the orbitals or slight distortion can give a site a gradient or an asymmetry that the structure's symmetry forbids. Where it makes a site's atoms differ, the largest is given. An NQR line leaves out the hyperfine field of that order, which would split it.", "The remaining notes are on the crystal's structure and ground state.", "In our tests on oxides, the gap in r²SCAN with a U missed measured ones by 0.5 eV on average, and was about as often too wide as too narrow.", "r²SCAN+U can choose the wrong magnetic order, or give one to a crystal that really has none.", "With a U, an order of the d orbitals can distort a crystal far more than it really does."], "caution": "The crystal's structure or ground state is in some doubt; see the notes after the results.", "values": {"sites": {"Ba": {"Vzz_1e21_V_per_m2": 12.0, "asymmetry": 0.09, "isotope": "137Ba", "quadrupole_coupling_size_MHz": 68.5, "highest_NQR_line_MHz": 34.3}, "Sr1": {"Vzz_1e21_V_per_m2": 5.14, "asymmetry": 0.72, "isotope": "87Sr", "quadrupole_coupling_size_MHz": 37.9, "highest_NQR_line_MHz": 6.05}, "Sr2": {"Vzz_1e21_V_per_m2": 5.48, "asymmetry": 0.09, "isotope": "87Sr", "quadrupole_coupling_size_MHz": 40.4, "highest_NQR_line_MHz": 6.73}, "Sr3": {"Vzz_1e21_V_per_m2": 5.09, "asymmetry": 0.67, "isotope": "87Sr", "quadrupole_coupling_size_MHz": 37.6, "highest_NQR_line_MHz": 6.03}, "Co1": {"Vzz_1e21_V_per_m2": -13.1, "asymmetry": 0.24, "Vzz_axis": "at 80° to its shortest bond (to O)", "isotope": "59Co", "quadrupole_coupling_size_MHz": 133, "highest_NQR_line_MHz": 28.3}, "Co2": {"Vzz_1e21_V_per_m2": -14.6, "asymmetry": 0.19, "Vzz_axis": "at 78° to its shortest bond (to O)", "isotope": "59Co", "quadrupole_coupling_size_MHz": 148, "highest_NQR_line_MHz": 31.6}, "Co3": {"Vzz_1e21_V_per_m2": -15.2, "asymmetry": 0.04, "Vzz_axis": "at 76° to its shortest bond (to O)", "isotope": "59Co", "quadrupole_coupling_size_MHz": 155, "highest_NQR_line_MHz": 33.1}, "Co4": {"Vzz_1e21_V_per_m2": -14.6, "asymmetry": 0.15, "Vzz_axis": "at 80° to its shortest bond (to O)", "isotope": "59Co", "quadrupole_coupling_size_MHz": 148, "highest_NQR_line_MHz": 31.6}, "O1": {"Vzz_1e21_V_per_m2": -8.98, "asymmetry": 0.06, "isotope": "17O", "quadrupole_coupling_size_MHz": 5.56, "highest_NQR_line_MHz": 1.67}, "O2": {"Vzz_1e21_V_per_m2": -9.84, "asymmetry": 0.13, "isotope": "17O", "quadrupole_coupling_size_MHz": 6.09, "highest_NQR_line_MHz": 1.82}, "O3": {"Vzz_1e21_V_per_m2": -8.42, "asymmetry": 0.18, "isotope": "17O", "quadrupole_coupling_size_MHz": 5.21, "highest_NQR_line_MHz": 1.55}, "O4": {"Vzz_1e21_V_per_m2": -7.59, "asymmetry": 0.3, "isotope": "17O", "quadrupole_coupling_size_MHz": 4.7, "highest_NQR_line_MHz": 1.39}, "O5": {"Vzz_1e21_V_per_m2": -9.33, "asymmetry": 0.12, "isotope": "17O", "quadrupole_coupling_size_MHz": 5.77, "highest_NQR_line_MHz": 1.73}, "O6": {"Vzz_1e21_V_per_m2": -9.0, "asymmetry": 0.11, "isotope": "17O", "quadrupole_coupling_size_MHz": 5.57, "highest_NQR_line_MHz": 1.67}, "O7": {"Vzz_1e21_V_per_m2": -8.19, "asymmetry": 0.11, "isotope": "17O", "quadrupole_coupling_size_MHz": 5.07, "highest_NQR_line_MHz": 1.52}, "O8": {"Vzz_1e21_V_per_m2": -9.58, "asymmetry": 0.18, "isotope": "17O", "quadrupole_coupling_size_MHz": 5.93, "highest_NQR_line_MHz": 1.77}, "O9": {"Vzz_1e21_V_per_m2": -8.39, "asymmetry": 0.24, "isotope": "17O", "quadrupole_coupling_size_MHz": 5.2, "highest_NQR_line_MHz": 1.54}, "O10": {"Vzz_1e21_V_per_m2": -9.34, "asymmetry": 0.11, "isotope": "17O", "quadrupole_coupling_size_MHz": 5.78, "highest_NQR_line_MHz": 1.73}, "O11": {"Vzz_1e21_V_per_m2": -9.72, "asymmetry": 0.07, "isotope": "17O", "quadrupole_coupling_size_MHz": 6.02, "highest_NQR_line_MHz": 1.8}, "O12": {"Vzz_1e21_V_per_m2": -8.45, "asymmetry": 0.06, "isotope": "17O", "quadrupole_coupling_size_MHz": 5.23, "highest_NQR_line_MHz": 1.57}}}, "structure": {"cell": {"a": 4.857, "b": 5.493, "c": 9.395, "alpha": 90.08, "beta": 90.67, "gamma": 90.04}, "sites": [["Ba", "1a", 0, 0, 0], ["Sr", "1a", 0.012, 0.5001, 0.5017], ["Sr", "1a", 0.5037, 0.4987, 0.1692], ["Sr", "1a", 0.5166, 0.9993, 0.6674], ["Co", "1a", 0.1764, 0.4996, 0.8305], ["Co", "1a", 0.3529, 0.9996, 0.3406], ["Co", "1a", 0.6764, 0.4997, 0.8301], ["Co", "1a", 0.8534, 0.9999, 0.3404], ["O", "1a", 0.0954, 0.2273, 0.2662], ["O", "1a", 0.1058, 0.7722, 0.2661], ["O", "1a", 0.1191, 0, 0.4922], ["O", "1a", 0.4083, 0.4997, 0.6797], ["O", "1a", 0.4327, 0.7234, 0.908], ["O", "1a", 0.4354, 0.2757, 0.9077], ["O", "1a", 0.5892, 0.0004, 0.1886], ["O", "1a", 0.6084, 0.2252, 0.4153], ["O", "1a", 0.6175, 0.7742, 0.4149], ["O", "1a", 0.9144, 0.7223, 0.752], ["O", "1a", 0.9173, 0.2769, 0.7519], ["O", "1a", 0.9367, 0.5, 0.9827]], "relaxed_in": "r²SCAN+U (U = 2.3 eV on Co)", "starting_structure": "a calculated one from the Alexandria database"}, "ground_state": {"method": "r²SCAN+U", "program": "dft", "energy_above_hull_meV_per_atom": 8, "magnetic_order": "antiferromagnetic", "kind_of_order_is_decided_in_this_method": false}, "notes_on_the_results": {"notes": ["By Löwdin's projections, Co2's d orbitals hold 7.12 electrons, and dxy + dx²−y² − (dxz + dyz)/2 − dz² is −0.51, with z along the axis of Vzz; Co3's d orbitals hold 7.12 electrons, and dxy + dx²−y² − (dxz + dyz)/2 − dz² is −0.53, with z along the axis of Vzz; Co4's d orbitals hold 7.12 electrons, and dxy + dx²−y² − (dxz + dyz)/2 − dz² is −0.50, with z along the axis of Vzz. These counts move charge from anions to cations, so they compare only between sites with like neighbours, and to about 0.03 electron. A positive imbalance makes Vzz more positive, but uneven p orbitals, which aren't counted, often outweigh it.", "The remaining notes are on the crystal's structure and ground state.", "The crystal's structure is within 0.1 Å of space group Pm.", "The crystal's relaxation began in space group Pm with 20 atoms in the primitive cell, and didn't keep that symmetry.", "The magnetic order is undecided, since the lowest states are too close to rank with confidence.", "The electrons with a U may settle in several states, and this is the lowest that a search found in this cell."]}, "run_times": {"this_property": ["r²SCAN+U single point with electric field gradients (40 atoms, 80 k-points, spin-polarised): 2.7 min on 16 vCPUs (AMD EPYC).", "r²SCAN+U single point (40 atoms, 80 k-points, spin-polarised): 4.3 min on 16 vCPUs (AMD EPYC).", "Together these used 1.9 vCPU-hours."]}}